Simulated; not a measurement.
{"formula": "FeOF", "space_group": "Pnma", "property": "magnetic ordering temperature, exchange couplings and magnons", "method": {"name": "r²SCAN linear response, with a classical Monte Carlo", "program": "The DFT code and UppASD 6.0.2"}, "notes": ["These values belong to the calculated collinear order, which may well not be the real one, and another order would have others.", "The spins are turned slightly, with all the electrons free to relax, and the energy is mapped on E = −Σ J e·e over pairs of unit vectors, so a positive J favours parallel spins.", "The response leaves out the U with which the crystal was relaxed.", "The model leaves out anisotropy, which can hold a collinear order against a small gain.", "The Curie–Weiss temperature is much rougher than an ordering temperature, and can have the wrong sign where couplings compete.", "A coupling's neighbours are the number of such pairs that an atom of its first site has, on average.", "With the same couplings, quantum spins S would have mean-field and Curie–Weiss temperatures (S + 1)/S times as large as these classical ones.", "The remaining notes are on the crystal's structure and ground state.", "In our tests on oxides, the gap in r²SCAN with a U missed measured ones by 0.5 eV on average, and was about as often too wide as too narrow.", "r²SCAN+U can choose the wrong magnetic order, or give one to a crystal that really has none."], "caution": "Some of these results are doubtful; see the notes after them.", "structure": {"cell": {"a": 9.577, "b": 3.037, "c": 4.962}, "sites": [["Fe", "4c", 0.1572, 0.25, 0.0218], ["O", "4c", 0.2714, 0.25, 0.3282], ["F", "4c", 0.4683, 0.25, 0.6928]], "relaxed_in": "r²SCAN+U (U = 2.5 eV on Fe)", "starting_structure": "a calculated one from the Materials Project"}, "values": {"neel_temperature_K": 381, "mean_field_temperature_K": 883, "curie_weiss_temperature_K": -1360, "model_keeps_the_order": false, "magnon_bandwidth_meV": null, "mean_spins_with_what_they_induce_μB": {"Fe": 4.72}, "chief_couplings": [{"pair": "Fe–Fe", "distance_Å": 3.04, "neighbours": 2, "spins": "parallel", "J_meV": -28.7}, {"pair": "Fe–Fe", "distance_Å": 3.38, "neighbours": 2, "spins": "opposed", "J_meV": -6.4}, {"pair": "Fe–Fe", "distance_Å": 3.41, "neighbours": 4, "spins": "opposed", "J_meV": -70.7}, {"pair": "Fe–Fe", "distance_Å": 5.49, "neighbours": 4, "spins": "opposed", "J_meV": 1.7}, {"pair": "Fe–Fe", "distance_Å": 5.49, "neighbours": 2, "spins": "parallel", "J_meV": 0.2}]}, "measured": ["Measured on FeOF (rutile, P42/mnm): Néel temperature 315 K (approximate, Mössbauer)."], "ground_state": {"method": "r²SCAN+U", "program": "dft", "energy_above_hull_meV_per_atom": 19, "magnetic_order": "antiferromagnetic"}, "notes_on_the_results": {"notes": ["In this calculation it is an insulator. The moment on O (0.14 μB) counts as induced, and not as a spin. Induced moments are by Hirshfeld's partitioning.", "All of one atom's couplings add up to: Fe +227 meV. In such a sum each counts as positive where it favours this order. The model fades them out between 7 and 14 Å, and each sum is of the faded ones, though the chief couplings are given whole. In the model, parallel spins lie 289 meV per spin above this order, with the structure held.", "Cooled in UppASD, the model ends in a spiral or canted state, 0.56 meV per spin below this order. That gain is 0.5% of the cooled state's energy. In that state the Fe–Fe pairs at 3.04 Å that are parallel in this order have a mean cosine of +0.74, and the Fe–Fe pairs at 3.41 Å that are opposed in this order have a mean cosine of −0.93.", "In a classical Monte Carlo (UppASD) the cooled state orders at 381 K, against 883 K in mean field. That state isn't the collinear order that was calculated, but is nearly level with it and has no net moment either, so its temperatures are taken for the crystal's.", "The response is on a k-mesh of 150 points, with a smearing of 0.05 eV.", "For Cr, Mn, Fe and Ni, r²SCAN's couplings are usually too strong (judging by Alaei et al., arXiv:2504.15764). Classical spins order too low, which partly hides that in the temperature.", "The remaining notes are on the crystal's structure and ground state.", "Another structure of this formula, one from the Materials Project in space group P4_2/m, lies 17 meV per atom below the crystal."]}, "run_times": {"this_property": ["r²SCAN single point (12 atoms, 96 k-points, spin-polarised, light settings): 15 s on 4 vCPUs (AMD EPYC).", "r²SCAN single point with exchange couplings (12 atoms, 150 k-points, spin-polarised): 2.9 min on 16 vCPUs (Intel Xeon).", "UppASD, classical Heisenberg Monte Carlo temperature scan with the model's ground state (4 spins and 636 couplings per cell, supercells of some thousands of spins): 8.5 min on 2 vCPUs (Intel Xeon).", "Together these used 65 vCPU-minutes."]}}